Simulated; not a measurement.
{"formula": "SrZnVF6", "space_group": "P312", "property": "lattice thermal conductivity", "of": {"temperature_K": 300}, "method": {"name": "the phonons' Boltzmann equation with three-phonon, four-phonon and isotope scattering but none by spins, and wave-like tunnelling between branches, on forces from r²SCAN+U", "program": "The DFT code, phono3py 4.13 and FourPhonon 1.3, with our own scripts for the force constants", "known_error": "In our test of r²SCAN near 300 K on 44 crystals that are bonded in three dimensions, it lay typically 13% above single crystals' measured values and 50% above polycrystals', and one in ten was off by a factor of 2. None of those was a metal or a magnet, or held hydrogen."}, "notes": ["The crystal is taken as perfectly ordered, and any mixing of its elements on one kind of site, as in a solid solution, would usually lower the conductivity, and greatly if their masses differ widely.", "The conductivity is a mean over directions, for the perfect lattice as it is at 0 K, whether or not that survives to this temperature.", "The force constants were fitted to the forces in 158 randomly displaced supercells, with Born charges found by perturbation theory with PBEsol+U, on the crystal as relaxed in that, with a U of 2.4 eV on V.", "The forces are those of the ferromagnetic state that was calculated, at 0 K. Heat that the spins carry is left out, and so is their scattering of phonons. That scattering would lower the lattice's part, above all where the spins are disordered. In our test at 300 K, MnF₂, MnO and MnTe, and NiO and Fe₂O₃ with a U, came out at 0.7 to 1.4 times their measured conductivities, but Cr₂O₃ at 3.4 times.", "The strongest bonds set the cubic forces' share, which says little of a loosely held atom.", "The carriers' medians are weighted by the heat that each mode carries, and that of the free path needn't be the product of the other two. These medians follow whichever modes still carry the heat, so more scattering can raise them.", "Branches are counted from the lowest at each wavevector.", "The phonons' mesh has 1,331 wavevectors, and a listed mode's share of the heat is that of all its equivalent wavevectors together. The modes nearest Γ also stand for the longer waves that the mesh misses, so their shares, and those of the lowest frequencies, depend on the mesh.", "Tunnelling between branches is in the conductivity, and is left out of the shares of the heat and of the medians.", "The heat capacity and the diffusivity too are the vibrations' alone.", "Wavevectors q are in the reciprocal axes of the conventional cell.", "The remaining notes are on the crystal's structure and ground state.", "In our tests on five chlorides and bromides, the gap in r²SCAN with a U was up to 1.5 eV too narrow. We have tested no fluoride, whose gap may be several eV too narrow.", "r²SCAN+U can choose the wrong magnetic order, or give one to a crystal that really has none."], "caution": "The crystal's structure or ground state is in some doubt; see the notes after the results.", "structure": {"cell": {"a": 5.391, "c": 5.187}, "sites": [["Sr", "1a", 0, 0, 0], ["Zn", "1d", "1/3", "2/3", 0.5], ["V", "1f", "2/3", "1/3", 0.5], ["F", "6l", 0.007, 0.3628, 0.2852]], "relaxed_in": "r²SCAN+U (U = 1 eV on V)", "starting_structure": "a calculated one from the Alexandria database"}, "values": {"conductivity_W_per_m_K": 3.3, "conductivity_by_axis_W_per_m_K": {"a": 3.4, "b": 3.4, "c": 3.0}, "isotopically_pure_conductivity_W_per_m_K": 3.3, "conductivity_in_100_nm_grains_W_per_m_K": 2.5, "conductivity_by_axis_within_one_100_nm_grain_W_per_m_K": {"a": 2.6, "b": 2.6, "c": 2.4}, "frequency_below_which_heat_is_carried_in_100_nm_grains_cm-1": {"50%": 59, "90%": 142}, "percent_of_heat_by_the_lowest_three_branches_in_100_nm_grains": 74, "lattice_thermal_diffusivity_mm2_per_s": 1.3, "isochoric_heat_capacity_MJ_per_m3_K": 2.49, "heat_carriers": {"median_free_path_nm": 18, "median_speed_km_per_s": 2.4, "median_lifetime_ps": 6.8, "percent_of_heat_capacity_that_carries_half_the_heat": 1.1}, "frequency_below_which_heat_is_carried_cm-1": {"50%": 50, "90%": 123}, "percent_of_heat_by_frequency_cm-1": {"0 to 20": 9, "20 to 40": 28, "40 to 60": 25, "60 to 80": 14, "80 to 100": 8, "100 to 120": 5, "120 to 140": 3, "140 to 160": 2, "160 to 180": 1, "over 180": 5}, "percent_of_heat_by_branch": {"1": 28, "2": 30, "3": 23, "4": 4, "5": 3, "6": 2, "7 to 27": 10}, "modes_that_carry_the_most_heat": [{"branch": 3, "at": "q = (1/11, 0, 0)", "equivalent_wavevectors": 6, "frequency_cm-1": 34, "speed_km_per_s": 5.1, "lifetime_ps": 24, "percent_of_heat": 5.5}, {"branch": 1, "at": "q = (1/11, 0, 1/11)", "equivalent_wavevectors": 12, "frequency_cm-1": 18, "speed_km_per_s": 2.3, "lifetime_ps": 61, "percent_of_heat": 5.0}, {"branch": 2, "at": "q = (1/11, 0, 1/11)", "equivalent_wavevectors": 12, "frequency_cm-1": 22, "speed_km_per_s": 3.2, "lifetime_ps": 30, "percent_of_heat": 4.6}, {"branch": 3, "at": "q = (1/11, 0, 1/11)", "equivalent_wavevectors": 12, "frequency_cm-1": 45, "speed_km_per_s": 4.8, "lifetime_ps": 10, "percent_of_heat": 3.6}, {"branch": 2, "at": "q = (1/11, 0, 0)", "equivalent_wavevectors": 6, "frequency_cm-1": 21, "speed_km_per_s": 3.1, "lifetime_ps": 38, "percent_of_heat": 3.2}, {"branch": 2, "at": "q = (2/11, 0, 1/11)", "equivalent_wavevectors": 12, "frequency_cm-1": 38, "speed_km_per_s": 3.2, "lifetime_ps": 15, "percent_of_heat": 1.8}, {"branch": 1, "at": "q = (1/11, 0, 0)", "equivalent_wavevectors": 6, "frequency_cm-1": 13, "speed_km_per_s": 2.0, "lifetime_ps": 49, "percent_of_heat": 1.7}, {"branch": 2, "at": "q = (1/11, 0, 2/11)", "equivalent_wavevectors": 12, "frequency_cm-1": 38, "speed_km_per_s": 3.5, "lifetime_ps": 11, "percent_of_heat": 1.5}], "heat_capacity_weighted_anharmonic_linewidth_percent_of_frequency": 3.2, "cubic_forces_at_classical_thermal_displacements_percent_of_harmonic": 25, "four_phonon_percent_of_heat_carrying_phonons_scattering": 10, "tunnelling_percent_of_conductivity": 10}, "ground_state": {"method": "r²SCAN+U", "program": "dft", "energy_above_hull_meV_per_atom": 32, "magnetic_order": "ferromagnetic", "kind_of_order_is_decided_in_this_method": false}, "notes_on_the_results": {"notes": ["The conductivity would be 11% higher without four-phonon scattering, and unchanged in the relaxation-time approximation.", "Our own correction for the longest sound waves, which phono3py's mesh samples poorly, gives 10% of the conductivity.", "The grains' walls are taken to scatter every phonon. The conductivity in grains includes 0.31 W/(m K) of tunnelling, which was calculated again with the walls' scattering added to the modes' widths. The values by axis within one grain include tunnelling.", "Tunnelling isn't calculated again for the mean values without four-phonon scattering and with one isotope of each element, but is held at 0.31 W/(m K).", "By the fitted force constants, the lowest optical mode at Γ is 92 cm⁻¹, with 67% of its kinetic energy on F and 32% on Sr; and the lowest mode of the waves that double the cell, at L, is 33 cm⁻¹, moving the atoms mostly perpendicular to c, with 42% of its kinetic energy on Sr, 31% on F, 17% on Zn and 10% on V. Under 40 cm⁻¹ the fit can be off by tens of cm⁻¹, and can hide a weak instability. A mode can be low because its atoms are heavy, so these shares needn't show which atom is held most loosely.", "A separate calculation of its harmonic spectrum, by frozen waves, found no imaginary mode at its own wavevectors.", "The remaining notes are on the crystal's structure and ground state.", "The magnetic order is undecided, since the lowest states are too close to rank with confidence.", "The gap depends on the order: in r²SCAN+U and on the same k-points, another state, with opposed spins and no net moment, has a gap that is 0.09 eV wider."]}, "run_times": {"this_property": ["Drawing of randomly displaced supercells: 2 s on 4 vCPUs (AMD EPYC).", "r²SCAN+U single point, 160 runs (spin-polarised): from 8 s (36 atoms, 12 k-points) to 49 s (45 atoms, 12 k-points) on 16 vCPUs, summing to 44 min.", "r²SCAN+U single point, 2 runs (27 atoms, 9 k-points, spin-polarised): 16 to 19 s each on 4 vCPUs (AMD EPYC).", "PBEsol+U single point, 2 runs (9 atoms, spin-polarised): 7 s (81 k-points) and 11 s (7×7×7 k-mesh) on 4 vCPUs (AMD EPYC).", "PBEsol+U relaxation (9 atoms, 81 k-points, spin-polarised, 5 steps): 9 s on 4 vCPUs (AMD EPYC).", "PBEsol+U single point with band energies, 2 runs (9 atoms, 7×7×7 k-mesh, spin-polarised): 18 s (bands at 21 k-points) and 23 s (bands at 67 k-points) on 4 vCPUs (AMD EPYC).", "PBEsol+U DFPT permittivity and Born charges with their ground state (9 atoms, 150 k-points, further k-points of its own for the field's response, spin-polarised): 22 s on 16 vCPUs (AMD EPYC).", "phono3py and FourPhonon, phonon Boltzmann transport with three-phonon scattering and randomly sampled four-phonon processes, after a fit of force constants to given forces (9 atoms, 1,331 three-phonon q-points): 7.8 min on 16 vCPUs (AMD EPYC).", "Together these used 14 vCPU-hours."]}}